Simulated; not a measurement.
{"formula": "Ba12IrAu6", "space_group": "R-3", "property": "Mössbauer parameters", "of": {"nucleus": "193Ir"}, "method": {"name": "r²SCAN", "program": "dft", "known_error": "These runs use's own PAW data, which differ from the ground state's."}, "notes": ["Spin–orbit coupling is left out, which can move the gradients at and beside Ir and Au. In our tests it moved some heavy elements' by next to nothing, and Bi's in Bi₂Se₃ by over half."], "structure": {"cell": {"a": 14.372, "c": 13.696}, "sites": [["Ba", "18f", 0.0264, 0.2172, 0.3957], ["Ba", "18f", 0.0412, 0.195, 0.8831], ["Ir", "3a", 0, 0, 0], ["Au", "18f", 0.0449, 0.2657, 0.6451]], "relaxed_in": "r²SCAN", "starting_structure": "a calculated one from the Alexandria database"}, "values": {"sites": {"Ir": {"isomer_shift_mm_per_s": 3.3, "quadrupole_splitting_mm_per_s": -1.09, "Vzz_1e21_V_per_m2": -7.1, "asymmetry": 0, "Vzz_axis": "along c"}}}, "ground_state": {"method": "r²SCAN", "program": "dft", "energy_above_hull_meV_per_atom": null, "magnetic_order": "none"}, "notes_on_the_results": {"notes": ["The parameters are for atoms at rest. Velocities are for the γ ray of 73 keV. The splitting has the sign of eQVzz, for the ground level's tabulated quadrupole moment Q of +751 mb (Stone, IAEA, INDC(NDS)-0833, 2021).", "By Löwdin's projections in the DFT code, Ir's d orbitals hold 8.35 electrons, and dxy + dx²−y² − (dxz + dyz)/2 − dz² is −0.01, with z along the axis of Vzz. These counts move charge from anions to cations, so they compare only between sites with like neighbours, and to about 0.03 electron. A positive imbalance makes Vzz more positive, but uneven p orbitals, which aren't counted, often outweigh it.", "The isomer shift is against Ir metal, from the density at the nucleus by a straight line that is fitted to the measured shifts of 7 sites. So few sites make the known error itself unsure, and five of them are complex ions, which we calculated in salts of our own choice.", "The remaining notes are on the crystal's structure and ground state.", "We don't give the energy above the hull, which is in doubt."]}, "run_times": {"this_property": ["r²SCAN single point with electric field gradients (19 atoms, 275 k-points): 1.7 min on 16 vCPUs (Intel Xeon).", "r²SCAN single point with electric field gradients on a coarser k-mesh as a check (19 atoms, 128 k-points): 2.9 min on 4 vCPUs (Intel Xeon).", "r²SCAN single point (19 atoms, 128 k-points): 41 s on 16 vCPUs (Intel Xeon).", "Together these used 50 vCPU-minutes."]}}